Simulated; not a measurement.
{"formula": "Y3In3HfTe8", "space_group": "R-3m", "property": "band gap", "method": {"name": "HSE06, without phonons or spin–orbit coupling, but for the values that name the coupling", "program": "dft", "known_error": "In our tests HSE06 closed several narrow gaps, of up to 0.3 eV, and an optical one of 0.75 eV. A zero can also be false where the real crystal has a lower symmetry."}, "notes": ["The calculation keeps the crystal's symmetry, so it could miss a gap that needs orbitals or charges to order, or atoms to pair."], "caution": "The crystal's structure or ground state is in some doubt; see the notes after the results.", "structure": {"cell": {"a": 8.589, "c": 23.986}, "sites": [["Y", "9d", 0.5, 0, 0.5], ["In", "9e", 0.5, 0, 0], ["Hf", "3b", 0, 0, 0.5], ["Te", "6c", 0, 0, 0.2415], ["Te", "18h", 0.1588, 0.8412, 0.5722]], "relaxed_in": "r²SCAN+rVV10", "starting_structure": "a calculated one from the Alexandria database"}, "values": {"band_gap_eV": 0.0, "band_gap_with_spin_orbit_eV": 0.0}, "ground_state": {"method": "r²SCAN+rVV10", "program": "dft", "energy_above_hull_meV_per_atom": 33, "band_gap_eV": 0.0, "band_gap_with_spin_orbit_eV": 0.0, "magnetic_order": "none"}, "notes_on_the_results": {"notes": ["The bands touch, cross or nearly do, so any gap is under 0.05 eV.", "The band edges aren't followed once the gap has closed, so how far the bands overlap or have crossed is unknown.", "When HSE06 is made self-consistent with spin–orbit coupling, any gap is still under 0.05 eV.", "The remaining notes are on the crystal's structure and ground state.", "The ground state's bands, in r²SCAN+rVV10, touch or overlap only slightly, and that functional can close a real gap."]}, "run_times": {"this_property": ["HSE06 single point with band energies (15 atoms, 50 k-points, bands at 5 k-points): 2.5 min on 32 vCPUs (AMD EPYC).", "HSE06+SOC single point with band energies (15 atoms, 50 k-points, bands at 2 k-points): 2.4 h on 16 vCPUs (Intel Xeon).", "Together these used 40 vCPU-hours."]}}